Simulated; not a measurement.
{"formula": "Be2SnGeAs4", "space_group": "I-4", "property": "thermal expansion", "method": {"name": "the quasi-harmonic approximation to first order (Grüneisen's relation), by finite displacements in r²SCAN", "program": "The DFT code for the forces and stresses, with our own scripts for the phonons and their sums", "known_error": "In our test of r²SCAN on 31 insulators without moments, mostly simple and all bonded in three dimensions, the mean coefficient near 300 K was typically 9% from the measured one, and nine in ten were within 20%, while the seven whose axes were compared, all uniaxial, were typically 1 × 10⁻⁶/K off along an axis and 4 at worst, which a crystal that expands more may exceed."}, "notes": ["The phonons are frozen waves at 3 special wavevectors, in supercells of up to 32 atoms, with the crystal pulled and pushed by up to 0.8%.", "The modes and the stiffness are kept as at 0 K, so above 300 K a real crystal's coefficient usually rises further than these do.", "The full quasi-harmonic approximation, which lets the crystal soften as it swells and here, as a simplification, takes each frequency as a straight line in the strain, tends to overshoot in insulators.", "The listed modes are at the volume of 0 K, and their Grüneisen parameters are for pressure from all sides. A single mode's is less sure than a group's, above all at a low frequency.", "Left out are defects, melting and other changes of phase, and any anharmonicity beyond the modes' shift with strain.", "A mean coefficient is over the directions, and at one temperature unless a range is named. The bulk moduli are Reuss's bound. Those at 0 and 300 K are the static lattice's at those temperatures' volumes, so they have only the softening that comes from swelling. The modes are grouped by frequency, and their Grüneisen parameters are weighted by heat capacity. Those, the thermal pressures and any compliances are at the volume of 0 K with zero-point motion, and the mean coefficient is the thermal pressure over three times the modulus there.", "Wavevectors q are in the reciprocal axes of the conventional cell.", "The values leave out spin–orbit coupling.", "The remaining notes are on the crystal's structure and ground state.", "With spin–orbit coupling a gap in r²SCAN is usually too narrow, so it needn't be nearer the real one than the gap without."], "structure": {"cell": {"a": 5.509, "c": 11.079}, "sites": [["Be", "2a", 0, 0, 0], ["Be", "2c", 0, 0.5, 0.25], ["Sn", "2b", 0, 0, 0.5], ["Ge", "2d", 0, 0.5, 0.75], ["As", "8g", 0.21, 0.2363, 0.1298]], "relaxed_in": "r²SCAN", "starting_structure": "a calculated one from the Open Quantum Materials Database"}, "values": {"mean_linear_expansion_at_300_K_1e-6_per_K": 6.4, "expansion_by_axis_at_300_K_1e-6_per_K": {"a": 6.0, "b": 6.0, "c": 7.1}, "thermal_pressure_by_axis_at_300_K_MPa_per_K": {"a": 1.3, "b": 1.3, "c": 1.4}, "compliances_at_0_K_per_TPa": {"S11 + S12": 7.44, "S13": -2.72, "S33": 10.2}, "mean_linear_expansion_by_temperature_1e-6_per_K": {"100 K": 2.2, "200 K": 5.0, "300 K": 6.4, "400 K": 7.1, "500 K": 7.4, "700 K": 7.7, "1000 K": 7.9, "1300 K": 8.0}, "mean_linear_expansion_from_300_to_1000_K_1e-6_per_K": 7.5, "fully_quasi_harmonic_expansion_at_300_K_1e-6_per_K": 6.5, "mean_gruneisen_parameter_at_300_K": 0.79, "mean_frequency_by_third_of_the_modes_cm-1": {"lowest": 98, "middle": 212, "highest": 431}, "gruneisen_parameter_by_third_of_the_modes": {"lowest": 0.1, "middle": 1.0, "highest": 1.5}, "part_of_mean_expansion_by_third_of_the_modes_1e-6_per_K": {"lowest": 0.2, "middle": 2.9, "highest": 3.3}, "thermal_pressure_at_300_K_MPa_per_K": 1.3, "zero_point_swelling_percent_of_volume": 0.6, "volume_at_300_K_Å3_per_atom": 21.21, "density_at_300_K_g_per_cm3": 4.98, "static_bulk_modulus_GPa": 72, "bulk_modulus_at_0_K_GPa": 70, "bulk_modulus_at_300_K_GPa": 70, "heat_capacity_at_constant_pressure_at_300_K_J_per_K_mol_atoms": 21.7, "specific_heat_at_300_K_J_per_g_K": 0.341, "calculated_wavevectors": [{"at": "q = (1/4, 1/4, 1/2)", "percent_of_zone": 50.0, "modes_as_cm-1_and_gruneisen_parameter": [[58, -0.2], [59, -0.1], [83, -0.3], [90, -0.2], [105, -0.1], [117, 0.2], [133, 0.4], [140, 0.3], [148, 0.8], [184, 1.07], [191, 1.07], [198, 0.97], [236, 1.09], [237, 1.11], [246, 1.14], [252, 1.15], [260, 1.17], [267, 1.15], [459, 1.76], [461, 1.75], [489, 1.54], [492, 1.57], [499, 1.44], [528, 1.76]]}, {"at": "q = (1/4, 1/4, 0)", "percent_of_zone": 25.0, "modes_as_cm-1_and_gruneisen_parameter": [[52, 0.0], [66, 0.5], [88, 0.0], [92, 0.1], [104, 0.3], [111, 0.3], [119, 0.0], [137, 0.4], [152, 0.2], [191, 0.98], [198, 1.12], [200, 0.99], [234, 1.12], [235, 1.15], [244, 1.11], [251, 1.14], [258, 1.19], [266, 1.14], [457, 1.76], [461, 1.74], [487, 1.57], [491, 1.48], [494, 1.57], [529, 1.76]]}, {"at": "q = (1/4, 1/4, 1)", "percent_of_zone": 25.0, "modes_as_cm-1_and_gruneisen_parameter": [[69, -0.3], [79, -0.1], [82, 0.0], [86, 0.2], [108, 0.1], [114, 0.0], [126, 0.1], [128, 0.2], [168, 1.0], [171, 1.04], [188, 1.08], [198, 1.01], [237, 1.1], [238, 1.05], [247, 1.13], [254, 1.15], [262, 1.16], [266, 1.18], [461, 1.78], [465, 1.74], [488, 1.49], [491, 1.46], [492, 1.62], [528, 1.77]]}]}, "ground_state": {"method": "r²SCAN", "program": "dft", "energy_above_hull_meV_per_atom": 11, "magnetic_order": "none"}, "notes_on_the_results": {"notes": ["As a check, a set that samples the zone more coarsely (3 special wavevectors, in supercells of up to 16 atoms) gives a mean coefficient of 6.3 × 10⁻⁶/K and a mean Grüneisen parameter of 0.78, both at 300 K. Along an axis the two sets' coefficients differ by up to 0.1 × 10⁻⁶/K. Both sets were chosen by the learned potentials PET-OMAD and PET-MAD, which give 8.4 and 6.2 × 10⁻⁶/K for the mean coefficient at 300 K, on structures that the potentials relaxed and DFT didn't.", "In the coarser set of wavevectors, the Grüneisen parameters of the groups of modes differ by up to 0.06, and their mean frequencies by up to 2%.", "Modes with a negative Grüneisen parameter cancel 3% of what the rest adds to the mean coefficient. In the coarser set that share is 6%.", "In DFT the crystal has no imaginary mode at the wavevectors that were calculated for these numbers, near the volume that zero-point motion gives it. It is stable throughout the zone in the learned potentials PET-OMAD, PET-MAD and PET-OMat, on structures that the potentials relaxed and DFT didn't.", "A separate calculation of its harmonic spectrum, by frozen waves, found no imaginary mode at its own wavevectors.", "The remaining notes are on the crystal's structure and ground state.", "At its size, the gap in r²SCAN is typically 20 to 40% too narrow, by our tests, and can be under half the real one."]}, "run_times": {"this_property": ["The learned potential PET-OMAD, relaxation, and quasi-harmonic phonons in supercells (8-atom unit cell): 1.7 min on 4 vCPUs (Intel Xeon).", "The learned potential PET-MAD, relaxation, and quasi-harmonic phonons in supercells (8-atom unit cell): 2.3 min on 4 vCPUs (Intel Xeon).", "The learned potential PET-OMat, relaxation, and quasi-harmonic phonons in supercells (8-atom unit cell): 84 s on 4 vCPUs (Intel Xeon).", "r²SCAN single point, 16 runs (8 atoms, 432 k-points): 10 to 41 s each on 4 vCPUs, summing to 7.3 min.", "r²SCAN single point, 368 runs: from 16 s (16 atoms, 168 k-points) to 3.1 min (32 atoms, 96 k-points) on 16 vCPUs, summing to 6.4 h.", "Together these used 103 vCPU-hours."]}}